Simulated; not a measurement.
{"formula": "Hf2Cu3Ag", "space_group": "P4mm", "property": "a calculation that gave no result", "of": {"calculation": "magnetocrystalline anisotropy", "settings": {"functional": "r2SCAN", "self-consistent": false}}, "method": {"name": "magnetocrystalline anisotropy, for the crystal as relaxed in r²SCAN", "program": "dft"}, "caution": "The crystal's structure or ground state is in some doubt; see the notes after the results.", "structure": {"cell": {"a": 3.314, "c": 8.619}, "sites": [["Hf", "1a", 0, 0, 0], ["Hf", "1b", 0.5, 0.5, 0.4795], ["Cu", "1a", 0, 0, 0.3105], ["Cu", "1a", 0, 0, 0.6485], ["Cu", "1b", 0.5, 0.5, 0.169], ["Ag", "1b", 0.5, 0.5, 0.8056]], "relaxed_in": "r²SCAN", "starting_structure": "a calculated one from the Open Quantum Materials Database"}, "ground_state": {"method": "r²SCAN", "program": "dft", "energy_above_hull_meV_per_atom": 92, "magnetic_order": "ferromagnetic", "kind_of_order_is_decided_in_this_method": false}, "notes_on_the_results": {"notes": ["The anisotropy is not settled, since the spins' response to spin–orbit coupling could not be solved.", "The remaining notes are on the crystal's structure and ground state.", "The magnetic order is undecided, since a rougher run with opposed spins, which are slight within the atomic spheres, ended near or below parallel spins and wasn't followed up. DFT often gives a metal weak moments that the real one lacks, so this one's may not be real."]}, "run_times": {"this_calculation": ["r²SCAN single point with force-theorem magnetic anisotropy, stopped by an error (6 atoms, 432 k-points, spin-polarised): 45 s on 16 vCPUs (AMD EPYC)."]}}